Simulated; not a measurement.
{"formula": "Li2Ni3TeO8", "space_group": "C2/m", "property": "orbital make-up of the electronic states", "method": {"name": "r²SCAN+U (U = 2.4 eV on Ni), with Löwdin's projections of the states", "program": "our DFT code", "known_error": "In our tests on eleven compounds of Cr to Ni, VASP's U, which acts on other orbitals than our DFT code's, gave the d states 1 to 9 points more of the valence edge, in one made the lowest empty state another band's, and moved the d states' centre up by up to 0.4 eV and the anion's p down by up to 0.6 in the five where those were compared, while another choice of orbitals often changes a share by 10 to 60% of itself."}, "notes": ["Our DFT code projects the states on free atoms' orbitals, made orthogonal by Löwdin's method, and our own script averages over energy, so counts and shares are approximate.", "A shell's centre is the mean energy of the middle 80% of its filled states, over all its element's atoms, and its marks are the means around their 10% and 90% points. Its count includes its share of the bonds, so a formally empty shell has one too.", "What a shell has below the lowest energy that is counted, as in the 2s bands of N, O and F, is left out, so its count can be short.", "Energies are from the valence-band top, and states are counted down to −12 eV, or −17 for Te 5s. A shell may have gaps between its marks, so its centre is a mean and needn't be a level. Weight in a distant band can pull a mark far out, and the centre too.", "The U lowers the filled states of the shell that it acts on and raises the empty ones, so these figures depend on its size.", "The shares of the highest filled and the lowest empty state are means over any states that are degenerate with them. Those within 0.3 eV can differ, since a flatter band nearby can outweigh that state.", "The rest of the states lies in shells that aren't named, such as most elements' outer s, or in no orbital, as between the atoms. Most metals' empty p shells aren't projected on, so their neighbours' counts and shares take in part of that weight.", "These states are calculated without spin–orbit coupling, which would split Te 5p.", "The remaining notes are on the crystal's structure and ground state.", "In our tests on oxides of divalent Mn or Ni, the gap in r²SCAN with a U was mostly too narrow, by up to 1.8 eV.", "r²SCAN+U can choose the wrong magnetic order, or give one to a crystal that really has none."], "caution": "The crystal's structure or ground state is in some doubt; see the notes after the results.", "structure": {"cell": {"a": 10.145, "b": 5.816, "c": 6.013, "beta": 125.47}, "sites": [["Li", "4i", 0.3717, 0, 0.5952], ["Ni", "2a", 0, 0, 0], ["Ni", "4e", 0.25, 0.25, 0], ["Te", "2c", 0, 0, 0.5], ["O", "4i", 0.2327, 0, 0.7295], ["O", "4i", 0.241, 0, 0.1863], ["O", "8j", 0.0135, 0.2296, 0.7474]], "relaxed_in": "r²SCAN+U (U = 2.4 eV on Ni)", "starting_structure": "a calculated one from the Materials Project"}, "values": {"filled_shells": {"Ni 3d": {"electrons_per_atom": 8.1, "centre_eV": -3.46, "lower_mark_eV": -5.9, "upper_mark_eV": -1.4}, "Te 5s": {"electrons_per_atom": 0.7, "centre_eV": -10.31, "lower_mark_eV": -10.5, "upper_mark_eV": -8.6}, "Te 5p": {"electrons_per_atom": 1.2, "centre_eV": -6.48, "lower_mark_eV": -7.0, "upper_mark_eV": -4.0}, "O 2p": {"electrons_per_atom": 5.1, "centre_eV": -3.63, "lower_mark_eV": -6.4, "upper_mark_eV": -1.4}}, "shares_within_0.3_eV_of_the_valence_band_top_percent": {"O 2p": 68, "Ni 3d": 29, "the rest": 3}, "shares_within_0.3_eV_of_the_conduction_band_bottom_percent": {"O 2p": 53, "Ni 3d": 42, "the rest": 6}, "shares_of_the_highest_filled_state_percent": {"O 2p": 68, "Ni 3d": 29, "the rest": 3}, "shares_of_the_lowest_empty_state_percent": {"O 2p": 50, "Ni 3d": 43, "the rest": 7}}, "ground_state": {"method": "r²SCAN+U", "program": "our DFT code", "energy_above_hull_meV_per_atom": 2, "magnetic_order": "antiferromagnetic"}, "notes_on_the_results": {"notes": ["The remaining notes are on the crystal's structure and ground state.", "The electrons with a U may settle in several states, and this is the lowest that a search found in this cell."]}, "run_times": {"this_property": ["Our DFT code, r²SCAN+U single point with density of states (28 atoms, 108 k-points, 864-point k-mesh for the density of states, spin-polarised): 1.7 min on 16 vCPUs (AMD EPYC)."]}}